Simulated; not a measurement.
{"formula": "Ti2GeC", "space_group": "R-3m", "property": "orbital make-up of the electronic states", "method": {"name": "r²SCAN, with Löwdin's projections of the states", "program": "our DFT code", "known_error": "In our tests on 61 crystals, our DFT code and VASP agreed within 0.05 eV on a centre and 1 point on a share nine times in ten, but another choice of orbitals often changes a share by 10 to 60% of itself, and typically moves a centre by 0.1 eV, or by 0.3 for an early metal's d and 0.7 for a metal's p."}, "notes": ["Our DFT code projects the states on free atoms' orbitals, made orthogonal by Löwdin's method, and our own script averages over energy, so counts and shares are approximate.", "A shell's centre is the mean energy of the middle 80% of its filled states, over all its element's atoms, and its marks are the means around their 10% and 90% points. Its count includes its share of the bonds, so a formally empty shell has one too.", "Energies are from the Fermi level, and states are counted down to −17 eV. A shell may have gaps between its marks, so its centre is a mean and needn't be a level. Weight in a distant band can pull a mark far out, and the centre too.", "Densities of states are of both spins, and are converged to about 5%, except beside narrow peaks and in dips. Those at the Fermi level are averaged over about 0.1 eV, so beside a steep edge they take in its tail.", "The rest of the states lies in shells that aren't named, such as most elements' outer s, or in no orbital, as between the atoms. Most metals' empty p shells aren't projected on, so their neighbours' counts and shares take in part of that weight."], "caution": "The crystal's structure or ground state is in some doubt; see the notes after the results.", "values": {"filled_shells": {"Ti 3d": {"electrons_per_atom": 2.8, "centre_eV": -2.85, "lower_mark_eV": null, "upper_mark_eV": -0.5}, "Ge 4s": {"electrons_per_atom": 1.5, "centre_eV": -8.93, "lower_mark_eV": -11.2, "upper_mark_eV": -4.9}, "Ge 4p": {"electrons_per_atom": 2.9, "centre_eV": -3.35, "lower_mark_eV": null, "upper_mark_eV": -1.4}, "C 2p": {"electrons_per_atom": 3.4, "centre_eV": -3.86, "lower_mark_eV": -5.3, "upper_mark_eV": -2.7}}, "states_at_the_fermi_level_per_eV_per_atom": 0.54, "mean_states_per_eV_per_atom_in_ranges_from_the_fermi_level": {"−1.5 to 0 eV": 0.32, "−0.3 to 0 eV": 0.39, "0 to 0.3 eV": 0.64, "0 to 1.5 eV": 0.83}, "shares_at_the_fermi_level_percent": {"Ti 3d": 82, "Ge 4p": 11, "C 2p": 3, "Ge 4s": 1, "the rest": 4}, "states_at_the_fermi_level_per_eV_per_atom_of_its_element": {"Ti 3d": 0.89, "Ge 4s": 0.02, "Ge 4p": 0.24, "C 2p": 0.058}}, "structure": {"cell": {"a": 3.092, "c": 19.466}, "sites": [["Ti", "6c", 0, 0, 0.2255], ["Ge", "3a", 0, 0, 0], ["C", "3b", 0, 0, 0.5]], "relaxed_in": "r²SCAN", "starting_structure": "a calculated one from the Alexandria database"}, "ground_state": {"method": "r²SCAN", "program": "our DFT code", "energy_above_hull_meV_per_atom": 74, "magnetic_order": "none"}, "notes_on_the_results": {"notes": ["Part of Ti 3d lies far down, among the s bands, which pull its lower mark down to −7.3 eV, so that isn't given as a value.", "Part of Ge 4p lies far down, among the s bands, which pull its lower mark down to −7.5 eV, so that isn't given as a value.", "Within 1.5 eV of the Fermi level the density of states, per eV and atom and averaged over about 0.1 eV, is highest (1.11) at +0.90 eV. It stays above half of that from +0.03 to +1.48 eV. Within 1.5 eV of the Fermi level it is lowest (0.23) at −0.50 eV.", "The remaining notes are on the crystal's structure and ground state.", "The crystal lies 74 meV per atom above another structure of this formula, one from the Materials Project in space group P6_3/mmc."]}, "run_times": {"this_property": ["Our DFT code, r²SCAN single point with density of states (4 atoms, 13×13×13 k-mesh, 25×25×25 k-mesh for the density of states): 13 s on 16 vCPUs (Intel Xeon)."]}}